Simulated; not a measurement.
{"what": "the Si 2p and O 1s XPS lines at a defect", "defect": "a vacancy of O", "place": "1.5 Å into the amorphous SiO₂ from interface 2, Si(001) under SiO₂", "stack": "SiO₂ on Si(001)", "series": ["XPS lines: the O vacancy in a stack of SiO₂ on Si(001), by its depth at interface 2, Si(001) under SiO₂"], "model": "The clean cell has 258 atoms and is 12.2 × 12.2 Å in the plane. It repeats 18 Å of Si and 12 Å of amorphous SiO₂, with no vacuum. In the plane the Si has r²SCAN's lattice constant (a = 5.444 Å). The film is one small, fully bonded network of about 2.3 g/cm³, which stands in for the glass. The channel's atoms with one, two and three bonds to O number 2, 6 and 2 at interface 1, and 4, 5 and 2 at interface 2. The cell is one of 48 networks that were annealed by switching bonds under a model of springs, with six H atoms on chosen sorts of site. The learned potential PET-MAD relaxed the lowest, and r²SCAN chose among eight for a low energy, a clean gap, a small field in the channel and a usual density. The cell was aged until 47 anneals and pushes with PET-MAD proposed nothing that r²SCAN put 0.01 eV lower. r²SCAN then relaxed its atoms and its period. A real interface has many local structures, and this is only one.", "method": "XPS binding energies by ΔSCF in VASP 6.6.1, with plane waves to 420 eV and PAW potentials, in the screened hybrid HSE06, the meta-GGA r²SCAN and the GGA PBEsol, each self-consistent. A binding energy is the total energy with one core electron taken from one atom, less the ground state's, with the atoms held. The valence electrons relax about the hole. The hole is spherical and has no spin, and the other core electrons are frozen, so there are no multiplets, spin–orbit splittings, satellites or widths. The structures were relaxed beforehand in our DFT code's HSE06. The runs have the one k-point (¼, ¼, ¼). The electron leaves the cell, and the hole's periodic images are removed by this study's own solution of Komsa and Pasquarello's model, with the layers' calculated optical permittivities. That leaves a lone hole at its nearest interface, with the thick layer on each side going on for ever, and with any layer of under 8.5 Å between them as it is. No layer has free carriers. The defect has the lowest form that a search found near its site, from starts that were built by rule or proposed by learned potentials. It's named as it was built, and its bonds show what it became. Only a few of the added and near atoms have a hole. Most near ones were picked for a bond to an added atom or for the largest change of their potential in our DFT code, so they aren't typical. Each charge has the spin that a search for lower electronic states found in our DFT code, and keeps it with the hole. Of the charges that stayed at the defect, those given are up to three that HSE06 has lowest as the Fermi level crosses the gap of Si, with the one at its top, and the neutral one of a bare O vacancy. None under −4 was tried, and those over +4 only for some impurities and added protons. The defect's own images are removed by that model too, with static permittivities, and its cell is lined up with the clean stack at the far atoms. The PAW files are H, O and Si_GW. VASP's warning from BRMIX comes once, as a charged cell's run starts from neutral atoms' densities, and is harmless there. Where mixing didn't settle, a run went on by direct minimisation, and any error from FEXCP is that first try's.", "known_errors": "Against measurements, this study's HSE06 values (r²SCAN's at metals) were off on average by 0.32 eV (28.4%) in 55 shifts of atoms at interfaces or defects (with the right sign in 50 of the 51 of 0.3 eV or more), 0.33 eV (12.1%) in 16 shifts between layers (with the right sign in 16 of the 16 of 0.3 eV or more) and 0.42 eV (42% of a typical shift of 1 eV) in 38 lines counted from another element's or from a metal's Fermi level. Our marks are 25% with nine right signs in ten for each of the first two groups, and 0.5 eV for the third. By those, the first misses. Without GeO₂'s values, whose miss led us to change Ge's PAW file, the first group was 0.29 eV (26.6%) off, and the first misses. 49 more measured values have no calculated one. A measured peak's assignment to a bonding is itself often inferred, and some were measured on another shell, as Ga's and Ge's 3d. Of the shifts in the first two groups, Si's 36 were 0.20 eV (10.8%) off; O's 12 were 0.50 eV (32.1%) off. As a test of the frozen core, HSE06's shifts between gas molecules were set against all-electron ΔSCF in PySCF: Si 2p was, on average over 5 shifts, 0.26 eV (12%) too large; O 1s was, on average over 15 shifts, 0.02 eV (1%) off. In r²SCAN, a cell of twice the area moved six shifts in three clean stacks by up to 0.04 eV (4% of a shift of 1 eV), and a 4 × 4 mesh of k-points by up to 0.01. A shift between two layers includes this model's interface dipole. Its error can only be judged from the band offsets, which have the functional's own error too. In our DFT code's HSE06 its barrier for holes from Si into amorphous SiO₂, as a mean over its interfaces, is 0.74 eV (17%) under the median of 4 laboratories' measurements. Over this study's defects the size checks average 0.02, 0.03 and 0.07 eV at charges 0, ±1 and ±2 (about 9, 3 and 6% of the initial-state changes), though far-reaching forms have none. At ±3 and ±4, where few have one, the correction for the defect's images averages 0.4 eV (25%). No higher charge has one, so those are the least sure. ", "conventions": "A shift is positive where the binding energy is higher, and counts from a layer's mean line in the clean stack: Si 2p from that of the Si and O 1s from that of the amorphous SiO₂. A mean line is that of the layer's regular inner atoms, with their mean initial state and the mean screening of up to three of them. A shift's initial-state part is that of the core's Kohn–Sham level in the ground state, and its final-state part is the rest, which comes from how the hole is screened. Each binding energy is calculated as a difference from the same line in a gas, and put on an absolute scale by the measured Si 2p at 107.3 eV in SiH₄ (as given in Ozaki, arXiv:1607.05544, 2016) and O 1s at 539.9 eV in H₂O (as given in Huang, J. Chem. Theory Comput., 20, 7990, 2024). A shift uses no measured value. The valence edge of Si is its bulk's, at the layer's middle in the clean stack, in each functional's own bands, and a crystal's includes spin–orbit coupling. Its distance from this cell's last filled level is our DFT code's, with r²SCAN's for PBEsol. A measurement from the Fermi level is higher by that level's height over the edge. An IAO charge is an atom's charge in our DFT code's intrinsic atomic orbitals, in HSE06, without the hole. Atoms keep their numbers in the clean stack. A depth counts from the plane that divides two layers, which an interface's own atoms can lie on either side of. Both interfaces are Si(001) under SiO₂. Added atoms follow the last. A change is an atom's binding energy with the defect, less its own in the clean stack. Places in Å count from the defect's centre, with z across the layers. A size check is what a cell of twice the area, relaxed again, would add to a line's initial-state part, going by the potential at that atom in our DFT code's HSE06. The values don't include it.", "mean_lines_of_the_clean_stack": [{"line": "Si 2p", "layer": "Si", "inner_atoms": 90, "of_which_a_hole_counts_in_the_mean": 1, "shift_eV": "the zero", "Si 2p binding energy from the valence edge of Si, eV": {"HSE06": 99.15, "r²SCAN": 99.29, "PBEsol": 99.62}, "standard_deviation_of_their_initial_state_shifts_in_PBEsol_eV": 0.07, "slope_of_the_layer's_initial_state_shifts_along_z_in_PBEsol_eV_per_nm": 0.03, "part of the line that is screening by the other layers, in the continuum model, eV": 0.02}, {"line": "Si 2p", "layer": "amorphous SiO₂", "inner_atoms": 23, "of_which_a_hole_counts_in_the_mean": 3, "shift_eV": {"HSE06": 4.09, "r²SCAN": 4.21, "PBEsol": 3.82}, "Si 2p binding energy from the valence edge of Si, eV": {"HSE06": 103.24, "r²SCAN": 103.5, "PBEsol": 103.43}, "standard_deviation_of_their_initial_state_shifts_in_PBEsol_eV": 0.13, "slope_of_the_layer's_initial_state_shifts_along_z_in_PBEsol_eV_per_nm": 0.11, "part of the line that is screening by the other layers, in the continuum model, eV": -0.22}, {"line": "O 1s", "layer": "amorphous SiO₂", "inner_atoms": 42, "of_which_a_hole_counts_in_the_mean": 3, "shift_eV": "the zero", "O 1s binding energy from the valence edge of Si, eV": {"HSE06": 532.3, "r²SCAN": 532.63, "PBEsol": 532.79}, "standard_deviation_of_their_initial_state_shifts_in_PBEsol_eV": 0.1, "slope_of_the_layer's_initial_state_shifts_along_z_in_PBEsol_eV_per_nm": 0.11, "part of the line that is screening by the other layers, in the continuum model, eV": -0.22}], "the_same_atoms_in_the_clean_stack": [{"atom": "Si160", "place": "2.6 Å into the amorphous SiO₂ from interface 2", "bonds_angstrom": {"O228": 1.597, "O205": 1.606, "O235": 1.615, "O191": 1.616}, "iao_charge": 1.84, "Si 2p shift, eV": {"HSE06": 3.77, "r²SCAN": 3.89, "PBEsol": 3.51}, "parts_of_PBEsol's_shift_eV": {"initial_state": 1.36, "final_state": 2.15}}, {"atom": "Si8", "place": "0.1 Å into the Si from interface 2", "bonds_angstrom": {"O134": 1.606, "O135": 1.61, "O235": 1.623, "Si7": 2.403}, "iao_charge": 1.45, "Si 2p shift, eV": {"HSE06": 2.28, "r²SCAN": 2.36, "PBEsol": 2.08}, "parts_of_PBEsol's_shift_eV": {"initial_state": 0.91, "final_state": 1.17}}, {"atom": "O135", "place": "0.5 Å into the Si from interface 2", "bonds_angstrom": {"Si8": 1.61, "Si20": 1.656}, "bond_angles_degrees": [133], "iao_charge": -0.9, "O 1s shift, eV": {"HSE06": -1.54, "r²SCAN": -1.53, "PBEsol": -1.49}, "parts_of_PBEsol's_shift_eV": {"initial_state": -0.16, "final_state": -1.33}}], "with_the_defect": [{"charge": "0", "net_spin_moment_mu_B": 0, "Fermi levels at which our DFT code's HSE06 has it lowest of the charges that stayed at the defect, in eV over the valence edge of Si where that layer comes nearest, in a gap of 1.13 eV": [0.0, 1.13], "place": "1.4 Å into the amorphous SiO₂ from interface 2", "new_bonds_angstrom": {"Si8–Si160": 2.4}, "atoms_with_a_hole": [{"atom": "Si160", "which": "1.3 Å from the defect's centre", "place": "2.4 Å into the amorphous SiO₂ from interface 2", "bonds_angstrom": {"O205": 1.618, "O191": 1.63, "O228": 1.631, "Si8": 2.402}, "iao_charge": 1.43, "Si 2p shift, eV": {"HSE06": 2.92, "r²SCAN": 2.98, "PBEsol": 2.69}, "parts_of_PBEsol's_shift_eV": {"initial_state": 1.28, "final_state": 1.41}, "change_eV": {"HSE06": -0.85, "r²SCAN": -0.9, "PBEsol": -0.82}, "parts_of_PBEsol's_change_eV": {"initial_state": -0.08, "final_state": -0.74}, "size_check_eV": -0.01}, {"atom": "Si8", "which": "1.4 Å from the defect's centre", "place": "0.1 Å into the amorphous SiO₂ from interface 2", "bonds_angstrom": {"O134": 1.622, "O135": 1.629, "Si160": 2.402, "Si7": 2.43}, "iao_charge": 0.96, "Si 2p shift, eV": {"HSE06": 1.86, "r²SCAN": 1.9, "PBEsol": 1.7}, "parts_of_PBEsol's_shift_eV": {"initial_state": 0.85, "final_state": 0.85}, "change_eV": {"HSE06": -0.41, "r²SCAN": -0.45, "PBEsol": -0.38}, "parts_of_PBEsol's_change_eV": {"initial_state": -0.06, "final_state": -0.32}, "size_check_eV": 0.0}, {"atom": "O135", "which": "2.4 Å from the defect's centre", "place": "0.4 Å into the Si from interface 2", "bonds_angstrom": {"Si8": 1.629, "Si20": 1.671}, "bond_angles_degrees": [135], "iao_charge": -0.89, "O 1s shift, eV": {"HSE06": -1.45, "r²SCAN": -1.46, "PBEsol": -1.43}, "parts_of_PBEsol's_shift_eV": {"initial_state": 0.03, "final_state": -1.46}, "change_eV": {"HSE06": 0.09, "r²SCAN": 0.08, "PBEsol": 0.06}, "parts_of_PBEsol's_change_eV": {"initial_state": 0.19, "final_state": -0.13}, "size_check_eV": 0.0}], "near_atoms_angstrom": {"Si160": [-0.88, 0.31, -0.92], "Si8": [-0.36, -0.27, 1.35], "O228": [-0.01, 0.83, -2.2], "O135": [0.77, -1.37, 1.79], "O134": [0.11, 1.02, 2.21], "O191": [-1.75, -0.96, -1.44], "O205": [-1.91, 1.49, -0.49], "O179": [0.29, -2.34, -2.23], "Si170": [-1.23, -2.46, -1.72], "Si7": [-2.56, -1.03, 2.04], "O224": [2.63, -1.02, -2.07], "O209": [-1.17, -3.31, -0.35], "Si174": [-2.01, 3.0, 0.06], "O188": [-0.76, 3.45, 0.96], "H136": [-3.41, -1.26, 0.84], "Si175": [0.57, 1.33, -3.62], "Si154": [1.87, -2.38, -2.54]}, "PBEsol's initial-state changes of the near atoms' lines, with no hole, eV": {"Si160 2p": -0.08, "Si8 2p": -0.06, "O228 1s": 0.11, "O135 1s": 0.19, "O134 1s": 0.1, "O191 1s": 0.02, "O205 1s": 0.01, "O179 1s": 0.03, "Si170 2p": 0.0, "Si7 2p": -0.09, "O224 1s": 0.05, "O209 1s": -0.01, "Si174 2p": -0.05, "O188 1s": -0.07, "Si175 2p": 0.12, "Si154 2p": 0.01}}], "agreement_of_the_functionals_on_the_changes": {"margin": 0.1, "all methods": {"on_each_atom's_sign": {"agree": 2, "disagree": 0, "too_close_to_tell": 1}, "on_each_pair's_order": {"agree": 3, "disagree": 0}}, "r²SCAN against HSE06": {"on_each_atom's_sign": {"agree": 2, "disagree": 0, "too_close_to_tell": 1}, "on_each_pair's_order": {"agree": 3, "disagree": 0}, "mean_difference": -0.0333, "mean_absolute_difference_as_percent_of_the_mean_size": 7.4, "mean_absolute_difference_in_changes_between_atoms_as_percent_of_their_mean_size": 4.3}, "PBEsol against HSE06": {"on_each_atom's_sign": {"agree": 2, "disagree": 0, "too_close_to_tell": 1}, "on_each_pair's_order": {"agree": 3, "disagree": 0}, "mean_difference": 0.01, "mean_absolute_difference_as_percent_of_the_mean_size": 6.7, "mean_absolute_difference_in_changes_between_atoms_as_percent_of_their_mean_size": 6.4}}, "median minutes for one hole on 32 CPUs, with each functional starting from the last one's orbitals": {"PBEsol": 4.4, "r²SCAN": 5.5, "HSE06": 20.6}, "run_times": ["single points of the ground state in VASP, in PBEsol, then r²SCAN, then HSE06, 2 runs (257 to 258 atoms): 2,171 to 2,712 s each on 32 vCPUs (AMD EPYC, Intel Xeon).", "single points with a core hole in VASP, in PBEsol, then r²SCAN, then HSE06, 13 runs (257 to 258 atoms): 1,516 to 2,900 s each on 32 vCPUs (AMD EPYC, Intel Xeon)."]}